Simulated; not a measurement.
{"formula": "SrBi2O4", "space_group": "C2/m", "property": "spin–orbit splittings at the band edges", "method": {"name": "r²SCAN with spin–orbit coupling", "program": "dft", "known_error": "In our tests on 11 semiconductors with no atom heavier than tellurium, r²SCAN's split-off energies were typically 5% under the measured ones (in Carrier and Wei, arXiv:cond-mat/0403409), while its gaps are usually too narrow, and its spin splittings have had only one test against measurement (Sakano et al., arXiv:1205.3005)."}, "notes": ["The bands, and so the gap, were made self-consistent with spin–orbit coupling, with no atom moved.", "The crystal has an inversion, which with time reversal keeps every level twofold, so no band's spins are split.", "Coordinates of k are in the reciprocal axes of the conventional cell.", "The remaining notes are on the crystal's structure and ground state.", "Without spin–orbit coupling, a wide gap in r²SCAN+rVV10 of an oxide of Bi is typically within about 10% of the measured edge of absorption.", "With spin–orbit coupling a gap in r²SCAN+rVV10 is usually too narrow, so it needn't be nearer the real one than the gap without."], "values": {"r²SCAN_gap_without_the_coupling_eV": 3.1, "r²SCAN_gap_with_the_coupling_eV": 2.93, "valence_top_at": "Γ", "conduction_bottom_at": "near k = (0, 0.31, 0.5)", "valence_spin_splitting_meV": 0, "valence_spin_splitting_coefficient_α_eV_Å": 0, "conduction_spin_splitting_meV": 0, "conduction_spin_splitting_coefficient_α_eV_Å": 0}, "structure": {"cell": {"a": 19.22, "b": 4.328, "c": 5.991, "beta": 93.55}, "sites": [["Sr", "4i", 0.2349, 0, 0.2605], ["Bi", "4i", 0.101, 0, 0.812], ["Bi", "4i", 0.4248, 0, 0.7258], ["O", "4i", 0.0914, 0, 0.1713], ["O", "4i", 0.2056, 0, 0.8501], ["O", "4i", 0.3268, 0, 0.5764], ["O", "4i", 0.4057, 0, 0.074]], "relaxed_in": "r²SCAN+rVV10", "starting_structure": "a calculated one from the Materials Project"}, "ground_state": {"method": "r²SCAN+rVV10", "program": "dft", "energy_above_hull_meV_per_atom": 0, "magnetic_order": "none"}, "notes_on_the_results": {"notes": ["Without the coupling, neither edge is a threefold level that lies clear of the other bands, so no split-off energy is given."]}, "run_times": {"this_property": ["r²SCAN single point, 2 runs (14 atoms): 5 s (36 k-points) and 12 s (160 k-points) on 4 vCPUs (AMD EPYC).", "r²SCAN single point with band energies (14 atoms, 36 k-points, bands at 94 k-points): 14 s on 16 vCPUs (Intel Xeon).", "r²SCAN single point with band energies, 2 runs (14 atoms, 36 k-points): 10 s (bands at 32 k-points) and 10 s (bands at 30 k-points) on 4 vCPUs (AMD EPYC).", "r²SCAN+SOC single point with band energies (14 atoms, 36 k-points, with a search for the band edges): 7.7 min on 16 vCPUs (Intel Xeon).", "Together these used 2.2 vCPU-hours."]}}